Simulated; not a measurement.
{"material": "amorphous Al₇₀Si₁₄Hf₉La₇ oxynitride with 16% N", "nominal_atomic_percent": {"Al": 28.05, "Hf": 3.61, "La": 2.81, "N": 9.59, "O": 50.34, "Si": 5.61}, "how_its_cells_were_made": "The learned potential PET-MAD-S 1.6 cooled 6 melts of about 102 atoms (starting temperature 3500 to 4000 K) at 77 to 88 K/ps, with its pressure corrected to DFT's, to 45% of their starting temperature, and then to 300 K in a few ps. VASP, in r²SCAN+rVV10 without spin, then relaxed each glass's atoms and volume at 0 K. Springs kept the hot anions from pairing. So fast a quench leaves more disorder than a real glass has, and the composition may really crystallise or unmix.", "cell": "Number 1 of 6. One cell's values scatter about the glass's.", "atoms_in_the_cell": {"Al": 29, "Hf": 3, "La": 3, "N": 10, "O": 51, "Si": 6}, "structure": {"method": "A learned potential's quench, last relaxed in r²SCAN+rVV10 by our DFT code.", "cubic_cell_side_angstrom": 10.666, "positions_angstrom": {"Al": [[2.95, 1.44, 6.81], [9.38, 1.17, 2.19], [1.94, 7.15, 1.85], [9.9, 3.86, 1.38], [3.7, 3.21, 1.85], [7.69, 5.96, 8.35], [3.23, 9.42, 5.05], [9.59, 6.33, 2.75], [5.96, 4.13, 10.05], [3.28, 3.68, 4.86], [0.13, 6.65, 8.14], [5.14, 7.53, 3.25], [7.6, 9.25, 2.3], [2.39, 6.32, 6.05], [1.52, 4.58, 3.08], [1.55, 4.83, 10.17], [7.71, 6.32, 5.09], [2.82, 2.11, 9.8], [1.17, 9.1, 10.21], [0.24, 7.18, 4.73], [6.22, 10.45, 4.8], [8.98, 9.38, 5.13], [8.89, 9.73, 10.47], [10.5, 1.35, 10.0], [1.7, 1.31, 3.98], [0.87, 9.69, 3.07], [3.73, 4.22, 7.94], [3.99, 10.07, 8.35], [4.18, 5.89, 1.13]], "Hf": [[5.97, 7.94, 6.43], [7.21, 6.68, 0.98], [3.36, 7.36, 9.16]], "La": [[0.05, 3.16, 7.12], [6.33, 3.53, 6.28], [4.07, 10.07, 1.46]], "N": [[2.54, 10.33, 3.62], [7.41, 4.6, 4.14], [0.76, 6.38, 2.99], [10.52, 10.24, 10.07], [3.68, 3.08, 6.54], [8.12, 2.21, 3.01], [7.58, 8.5, 0.08], [10.52, 8.88, 4.33], [2.52, 2.84, 3.38], [5.72, 5.94, 2.26]], "O": [[3.21, 5.9, 7.59], [1.18, 2.03, 9.21], [5.39, 9.89, 9.51], [5.92, 0.58, 2.24], [2.91, 9.38, 9.79], [2.38, 6.32, 0.21], [10.15, 3.85, 3.18], [2.88, 7.71, 5.2], [7.88, 10.07, 8.84], [3.11, 4.94, 2.25], [0.69, 6.72, 6.43], [7.94, 8.07, 5.77], [5.98, 8.6, 2.15], [3.34, 1.78, 0.77], [8.43, 7.63, 2.41], [1.3, 8.79, 1.4], [9.35, 1.94, 8.81], [6.41, 10.11, 6.6], [4.79, 6.97, 10.44], [4.66, 4.21, 0.51], [4.81, 4.54, 4.58], [0.58, 5.02, 8.72], [9.16, 6.82, 8.39], [0.21, 0.75, 3.02], [9.38, 6.21, 4.54], [9.83, 2.19, 0.79], [8.88, 5.34, 1.41], [1.45, 1.63, 5.8], [2.86, 3.86, 9.42], [5.0, 9.18, 4.66], [5.54, 3.17, 2.63], [6.65, 7.72, 8.35], [7.7, 9.96, 3.97], [6.92, 5.92, 6.7], [1.21, 7.72, 9.06], [6.04, 1.52, 4.64], [6.0, 6.91, 4.66], [2.02, 4.92, 5.01], [3.56, 1.14, 8.54], [3.41, 10.42, 6.54], [7.07, 5.53, 10.01], [8.65, 10.42, 1.46], [9.08, 3.11, 5.54], [7.06, 2.76, 10.15], [4.27, 8.38, 7.67], [5.39, 4.2, 8.4], [0.87, 4.24, 0.98], [7.16, 1.66, 7.69], [3.61, 7.57, 2.28], [8.16, 4.08, 8.06], [8.96, 10.65, 6.4]], "Si": [[6.69, 8.94, 9.41], [6.46, 1.84, 3.05], [8.72, 3.47, 4.01], [7.71, 0.14, 7.37], [5.9, 4.69, 3.37], [7.92, 2.66, 8.81]]}}, "density": {"method": "The volume that VASP's r²SCAN+rVV10 gave after the learned potential's quench.", "known_error": "It was 4% from the measured density (root mean square) in 45 oxide glasses and dense films.", "g_per_cm3": 3.91}, "thermal_conductivity": {"method": "Calculated by the harmonic theory of Allen and Feldman, in r²SCAN+rVV10 without spin, by our plane-wave PAW DFT code. That relaxed the cell's atoms again at its volume, to 0.003 eV/Å, and found its force constants by perturbation theory, at 500 eV and Γ. They were interpolated to 4×4×4 wavevectors, with the long-ranged forces of the Born charges. A mode's diffusivity sums its couplings to the others by the heat flux, and we gave that sum's delta function a Gaussian's standard deviation of 1.4 meV, which is four spacings of the lower half of the modes. The modes have Bose–Einstein statistics, and the structure is frozen at every temperature. Anharmonicity, the long free paths of sound waves, any electrons' heat and a film's interfaces are left out.", "known_error": "It usually reads low, and it failed its check on films. For about 55 bulk oxide glasses at room temperature, it gave a median 0.8 of the measured value, and 0.65 to 1.1 for eight in ten. About a quarter of those were measured as diffusivities, which we multiplied by our own heat capacities. For 19 oxide and nitride films the median was 0.8 too, but that range was 0.5 to 1.6, and it predicted the changes between one laboratory's films no better than assuming none. In–Zn and In–Ga–Zn oxides read 0.45 to 0.75, and no oxide of Hf or Zr could be checked. Other temperatures are nearly unchecked, and the cold values can be much lower still, as Si₃N₄'s was at 100 K.", "at_300_k_w_per_m_k": 1.09, "along_x_y_and_z_at_300_k_w_per_m_k": [1.05, 1.18, 1.05], "by_temperature_w_per_m_k": {"100 K": 0.439, "150 K": 0.679, "200 K": 0.861, "250 K": 0.994, "300 K": 1.09, "400 K": 1.22, "500 K": 1.29, "600 K": 1.34}}, "dielectric_response": {"method": "Perturbation theory in r²SCAN+rVV10 by our DFT code, on a shifted 2×2×2 mesh, with the ions' part from the harmonic modes at Γ. One soft mode can dominate that part in a cell.", "known_error": "These weren't themselves checked against measurements. In 356 oxide cells both constants were a median 2% above those of a method in VASP, whose static constant erred by about 25% against measured oxides. That one was 1.6 to 1.8 times too high for five of nine films with much La or Zr, and only 0.4 to 0.6 of the four highest measured constants, those of Nb₂O₅, SrTa₂O₆, LaLuO₃ and a bismuth borate.", "electronic_dielectric_constant": 3.22, "static_dielectric_constant": 10.6, "mean_born_charges_e": {"Al": 2.71, "Hf": 4.52, "La": 4.01, "N": -2.27, "O": -1.98, "Si": 3.25}}, "run_times": ["r²SCAN+rVV10 relaxation, perturbation theory with a field and Allen–Feldman sums in our DFT code (102 atoms): 488 s on 16 vCPUs (AMD EPYC)."]}